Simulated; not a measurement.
{"formula": "RbBiMnCl6", "space_group": "P-31c", "property": "magnetic ground state among collinear orders", "method": {"name": "r²SCAN+U+rVV10 (U = 1.7 eV on Mn)", "program": "dft", "known_error": "On oxides and halides with a U in our tests, it told rightly whether a magnet has a net moment or is an antiferromagnet in 158 of 184, missed measured ordered moments by 0.3 μB on average, and gave an order to 10 of 11 that really have none. Its competing phases and elements may have used any of our builds. Put on one zero, their energies agreed within 0.13 meV per atom in nine of ten, but about one magnetic run in fifty ended in another state."}, "notes": ["The moments are spins alone, and a site's is that within a sphere whose radius is about 0.4 of its atom's shortest bond.", "The values with spin–orbit coupling rest on a further run, with no atom moved and the spins started along c. All the others leave it out.", "In our tests on five chlorides and bromides, the gap in r²SCAN with a U was up to 1.5 eV too narrow.", "With spin–orbit coupling a gap in r²SCAN+U+rVV10 is usually too narrow, so it needn't be nearer the real one than the gap without."], "caution": "Some of these results are doubtful; see the notes after them.", "structure": {"cell": {"a": 6.863, "c": 13.882}, "sites": [["Rb", "2b", 0, 0, 0], ["Bi", "2c", "1/3", "2/3", 0.25], ["Mn", "2d", "2/3", "1/3", 0.25], ["Cl", "12i", 0.0189, 0.3829, 0.6419]], "relaxed_in": "r²SCAN+U+rVV10 (U = 1.7 eV on Mn)", "starting_structure": "a calculated one from the Alexandria database"}, "values": {"magnetic_order": "ferromagnetic", "kind_of_order_is_decided_in_this_method": false, "net_moment_μB_per_formula_unit": 5.0, "magnetisation_T": 0.21, "site_moments_μB": {"Mn": 4.5}, "with_spin_orbit": {"sizes_of_spin_moments_μB": {"Mn": 4.5}, "net_spin_moment_μB_per_formula_unit": 5.0}, "without_it_on_the_same_k_points": {"sizes_of_spin_moments_μB": {"Mn": 4.51}, "net_spin_moment_μB_per_formula_unit": 5.0}, "list_of_orders": [{"order": "spins opposed in 2/3 of the Mn–Mn pairs at 6.86 Å and 1/3 at 7.99 Å", "energy_meV_per_magnetic_atom": -0.2}, {"order": "spins opposed in 2/3 of the Mn–Mn pairs at 6.86 Å and half at 7.99 Å", "energy_meV_per_magnetic_atom": -0.2}, {"order": "spins opposed in 2/3 of the Mn–Mn pairs at 6.86 Å and 2/3 at 7.99 Å", "energy_meV_per_magnetic_atom": -0.2}, {"order": "spins opposed in none of the Mn–Mn pairs at 6.86 Å and all at 7.99 Å", "energy_meV_per_magnetic_atom": 0.0}, {"order": "parallel spins", "energy_meV_per_magnetic_atom": 0}]}, "ground_state": {"method": "r²SCAN+U+rVV10", "program": "dft", "energy_above_hull_meV_per_atom": 23}, "notes_on_the_results": {"notes": ["By their coarse meshes of k-points, the list's energies can be several meV off.", "The lowest orders that were compared lie within 1 meV per magnetic atom of each other, so in this method the crystal would order only below about 10 K, if at all, unless other pairs of spins couple more strongly.", "The magnetic order is undecided, since the lowest states are too close to rank with confidence. One of them has opposed spins and no net moment, and the values are for another.", "This is the lowest state found from six collinear starts. The list's distances and energies, per Mn, are from rougher runs with fewer k-points, on the structure relaxed from parallel spins. The differences below zero are too small for those runs to tell, and the lowest had no final run. The gap depends on the order: in r²SCAN+U+rVV10 and on the same k-points, another state, with opposed spins and no net moment, has a gap that is 0.05 eV wider. The list leaves out further states, from 0.0 up."]}}